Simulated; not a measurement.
{"series": "SiClOH* → SiOH* + Cl*, on the clean faces of conductors", "what_changes": "the face", "about": "These values are gathered from the members' own records, and the series may have further members that aren't given here. A pair of members is compared in the methods that have both. The methods disagree on it if two put it in opposite orders, each by more than any stated margin, and it's otherwise too close to tell if one is within that margin. Signs are counted likewise. A percentage is null where the mean size is within the margin. Agreement between methods doesn't show that they're right.", "quantities": [{"quantity": "the reaction's energy, in eV", "methods_and_checks": ["Plane-wave PAW DFT. rev-vdW-DF2 made the structures and vibrations, from starts that learned potentials proposed, and r²SCAN+rVV10, optB88-vdW and RPBE are single points on those structures. optB88-vdW is close kin to rev-vdW-DF2, so their agreement shows little, and RPBE has no dispersion, so it binds large fragments too weakly. A star marks what is adsorbed. Each fragment is alone in its cell on a clean face, where a film that grows is crowded and rough. Energies are electronic, with no zero-point energy unless they say so. Against 9 binding energies of H, O and small molecules on Ru, Rh and Ir, derived from measurements, the mean absolute error was 0.33 eV (29% of the mean size) in rev-vdW-DF2, 0.49 (43%) in r²SCAN+rVV10, 0.33 (29%) in optB88-vdW and 0.29 (25%) in RPBE. In rev-vdW-DF2, all of them were too strong. RPBE's error is mostly that of NH₃ and two alkanes, which it binds too weakly or not at all. In rev-vdW-DF2, 7 differences between them of over 0.2 eV (0.61 on average) were 25% off, and 100% had the right sign. So rev-vdW-DF2 missed our pass mark (0.2 eV and 25%, with differences under 50% off and 85% right in sign). Trends between faces are barely tested. No measured case had a halogen, a precursor or a large ligand, or was on Mo or a compound."], "members": [{"member": "CsCl-type RuSi(110)", "rev-vdW-DF2": 0.42, "r²SCAN+rVV10": 0.43, "optB88-vdW": 0.51, "RPBE": 0.57}, {"member": "Mo₃Si(110)", "rev-vdW-DF2": 0.07, "r²SCAN+rVV10": 0.09, "optB88-vdW": 0.11, "RPBE": 0.06}, {"member": "Mo₅Si₃(110)", "rev-vdW-DF2": -0.33, "r²SCAN+rVV10": -0.34, "optB88-vdW": -0.29, "RPBE": -0.18}, {"member": "hexagonal MoSi₂(10-11)", "rev-vdW-DF2": -0.27, "r²SCAN+rVV10": -0.38, "optB88-vdW": -0.28, "RPBE": -0.26}, {"member": "tetragonal MoSi₂(110)", "rev-vdW-DF2": -0.23, "r²SCAN+rVV10": -0.28, "optB88-vdW": -0.21, "RPBE": -0.12}, {"member": "tetragonal MoSi₂(112)", "note": "SiOH* moves distant atoms of the slab by up to 0.43 Å, so its energy may include a change of the face itself.", "rev-vdW-DF2": -0.2, "r²SCAN+rVV10": -0.27, "optB88-vdW": -0.11, "RPBE": -0.28}, {"member": "tetragonal WSi₂(112)", "rev-vdW-DF2": -0.17, "r²SCAN+rVV10": -0.24, "optB88-vdW": -0.06, "RPBE": -0.23}], "agreement": {"margin": 0.05, "all methods but RPBE": {"on_each_member's_sign": {"agree": 7, "disagree": 0}, "on_each_pair's_order": {"agree": 16, "disagree": 0, "too_close_to_tell": 5}}, "all methods": {"on_each_member's_sign": {"agree": 7, "disagree": 0}, "on_each_pair's_order": {"agree": 12, "disagree": 4, "too_close_to_tell": 5}}, "r²SCAN+rVV10 against rev-vdW-DF2": {"on_each_member's_sign": {"agree": 7, "disagree": 0}, "on_each_pair's_order": {"agree": 16, "disagree": 0, "too_close_to_tell": 5}, "mean_difference": -0.04, "mean_absolute_difference_as_percent_of_the_mean_size": 20.1, "mean_absolute_difference_in_changes_between_members_as_percent_of_their_mean_size": 20.4}, "optB88-vdW against rev-vdW-DF2": {"on_each_member's_sign": {"agree": 7, "disagree": 0}, "on_each_pair's_order": {"agree": 17, "disagree": 0, "too_close_to_tell": 4}, "mean_difference": 0.0543, "mean_absolute_difference_as_percent_of_the_mean_size": 23.7, "mean_absolute_difference_in_changes_between_members_as_percent_of_their_mean_size": 18.4}, "RPBE against rev-vdW-DF2": {"on_each_member's_sign": {"agree": 7, "disagree": 0}, "on_each_pair's_order": {"agree": 12, "disagree": 3, "too_close_to_tell": 6}, "mean_difference": 0.0386, "mean_absolute_difference_as_percent_of_the_mean_size": 33.7, "mean_absolute_difference_in_changes_between_members_as_percent_of_their_mean_size": 41.1}}}, {"quantity": "the barrier, as the rise from the reactants to the highest of them, the top and the products, in eV", "methods_and_checks": ["Plane-wave PAW DFT. rev-vdW-DF2 made the structures and vibrations, from starts that learned potentials proposed, and r²SCAN+rVV10, optB88-vdW and RPBE are single points on those structures. optB88-vdW is close kin to rev-vdW-DF2, so their agreement shows little, and RPBE has no dispersion, so it binds large fragments too weakly. A star marks what is adsorbed. Each fragment is alone in its cell on a clean face, where a film that grows is crowded and rough. Energies are electronic, with no zero-point energy unless they say so. Against 15 barriers of small molecules on Ru, Rh, Ir and NiAl, derived from measurements (three are those of functionals that match molecular beams, one of them RPBE), the mean absolute error was 0.41 eV (46% of the mean size) in rev-vdW-DF2, 0.50 (55%) in r²SCAN+rVV10, 0.35 (39%) in optB88-vdW and 0.16 (18%) in RPBE. On average rev-vdW-DF2 put the 7 from the gas 0.56 eV (77%) too low, the 5 splittings on the surface 0.29 eV (31%) too low and the 3 recombinations 0.28 eV (22%) too high. In rev-vdW-DF2, 29 differences between them of over 0.2 eV (0.87 on average) were 58% off, and 86% had the right sign. So rev-vdW-DF2 missed our pass mark (0.2 eV and 25%, with differences under 50% off and 85% right in sign). RPBE met it. Trends between faces are barely tested. No measured case had a halogen, a precursor or a large ligand, or was on Mo or a silicide."], "members": [{"member": "CsCl-type RuSi(110)", "rev-vdW-DF2": 0.56, "r²SCAN+rVV10": 0.6, "optB88-vdW": 0.6, "RPBE": 0.68}, {"member": "Mo₃Si(110)", "rev-vdW-DF2": 0.37, "r²SCAN+rVV10": 0.49, "optB88-vdW": 0.36, "RPBE": 0.43}, {"member": "Mo₅Si₃(110)", "rev-vdW-DF2": 0.73, "r²SCAN+rVV10": 0.84, "optB88-vdW": 0.76, "RPBE": 0.88}, {"member": "hexagonal MoSi₂(10-11)", "rev-vdW-DF2": 0.42, "r²SCAN+rVV10": 0.5, "optB88-vdW": 0.41, "RPBE": 0.36}, {"member": "tetragonal MoSi₂(110)", "rev-vdW-DF2": 0.0, "r²SCAN+rVV10": 0.0, "optB88-vdW": 0.03, "RPBE": 0.15}, {"member": "tetragonal MoSi₂(112)", "note": "SiOH* moves distant atoms of the slab by up to 0.43 Å, so its energy may include a change of the face itself. The minimum just after the top lies 0.22 eV below the products apart, so the way back from there is that much higher.", "rev-vdW-DF2": 0.35, "r²SCAN+rVV10": 0.42, "optB88-vdW": 0.38, "RPBE": 0.37}, {"member": "tetragonal WSi₂(112)", "note": "The minimum just after the top lies 0.31 eV below the products apart, so the way back from there is that much higher.", "rev-vdW-DF2": 0.35, "r²SCAN+rVV10": 0.4, "optB88-vdW": 0.38, "RPBE": 0.37}], "agreement": {"margin": 0.05, "all methods but RPBE": {"on_each_member's_sign": {"agree": 6, "disagree": 0, "too_close_to_tell": 1}, "on_each_pair's_order": {"agree": 15, "disagree": 0, "too_close_to_tell": 6}}, "all methods": {"on_each_member's_sign": {"agree": 6, "disagree": 0, "too_close_to_tell": 1}, "on_each_pair's_order": {"agree": 15, "disagree": 0, "too_close_to_tell": 6}}, "r²SCAN+rVV10 against rev-vdW-DF2": {"on_each_member's_sign": {"agree": 6, "disagree": 0, "too_close_to_tell": 1}, "on_each_pair's_order": {"agree": 17, "disagree": 0, "too_close_to_tell": 4}, "mean_difference": 0.0671, "mean_absolute_difference_as_percent_of_the_mean_size": 16.9, "mean_absolute_difference_in_changes_between_members_as_percent_of_their_mean_size": 19.8}, "optB88-vdW against rev-vdW-DF2": {"on_each_member's_sign": {"agree": 6, "disagree": 0, "too_close_to_tell": 1}, "on_each_pair's_order": {"agree": 15, "disagree": 0, "too_close_to_tell": 6}, "mean_difference": 0.02, "mean_absolute_difference_as_percent_of_the_mean_size": 6.5, "mean_absolute_difference_in_changes_between_members_as_percent_of_their_mean_size": 8.6}, "RPBE against rev-vdW-DF2": {"on_each_member's_sign": {"agree": 6, "disagree": 0, "too_close_to_tell": 1}, "on_each_pair's_order": {"agree": 15, "disagree": 0, "too_close_to_tell": 6}, "mean_difference": 0.0657, "mean_absolute_difference_as_percent_of_the_mean_size": 20.9, "mean_absolute_difference_in_changes_between_members_as_percent_of_their_mean_size": 36.9}}}]}